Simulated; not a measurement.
{"material": "amorphous Si₀.₆Hf₀.₄O₁.₇₁N₀.₁₉ on Si₃Ge", "family": "amorphous insulators on silicon, germanium and other cubic channels", "design": {"channel": "Si3Ge", "host": "Si", "guest": "Hf", "share": 0.4, "nitrogen": 0.1}, "what": "band alignment of amorphous Si₀.₆Hf₀.₄O₁.₇₁N₀.₁₉ and Si₃Ge(001), as the mean of 10 stacks", "method": "A stack is periodic, with two abrupt interfaces on Si₃Ge(001), and has no native oxide, interlayer, hydrogen or fixed charge. The insulator has just enough extra anions to take the electrons of the faces' cut bonds. The channel is an unstrained, ordered cell of eight atoms, and not a random alloy. The insulator was melted and quenched between the faces by the learned potential PET-MAD, with every mass set to 25 u, under restraints that keep the channel whole, its back bonds free of anions, the anions apart and the film unpolarised. Then r²SCAN relaxed it for up to about eight steps at one k-point, with the channel's inner planes held, and lined up the two sides by the potentials at their atoms. The insulator's edges are medians over 6 cells of the glass alone, which PET-MAD quenched and r²SCAN relaxed. They are from PBE0 with 1/ε∞ of exact exchange, in one snapshot of PET-MAD's zero-point and 300 K vibrations. The channel's edges are HSE06's at r²SCAN's lattice, with the valence edge raised as spin–orbit coupling raises r²SCAN's. The code is our DFT code, but for the channel's lattice and spin–orbit shift and the glass's ε∞, which are VASP's. The optical permittivity is from r²SCAN in VASP.", "check_against_measurements": {"summary": "This method failed its check, against internal photoemission from one group on 12 channels and photoemission from seven groups on silicon. Between channels, a change in the insulator's conduction edge over the channel's valence edge was 0.68 eV off (root mean square), where 0.5 was allowed and predicting no change gives 0.70. A change of insulator was 0.69 eV off for electrons, against 0.64, and 0.87 for holes, against 0.92. Without silica, both were about twice as far off as predicting no change. Against internal photoemission, the conduction edges of insulators other than silica lay 0.5 eV too low on silicon, on average, and 0.5 eV too high on germanium. Barriers for holes were 0.7 eV too high on average, and Al₂O₃'s and HfO₂'s on silicon 0.9 to 2.3 eV too high. Nine of the alloy channels weren't compared, SiGe among them. The channel's gap, which the barrier for electrons subtracts, is unchecked, as are the density, the permittivity and the bonds.", "properties": {}}, "caveats": ["The potential feels no long-range field, and it sets where the ions near the interface end up, and so the interface's dipole. Melting eight pairs again in r²SCAN moved their mean barriers by up to 0.7 eV, and the standard errors leave that out.", "A stack has a gap if r²SCAN gives it over 0.3 eV at its one k-point. The others are averaged in, and the mean is unsound if they are the majority.", "By our own rule, a cell is partly crystallised if its cations' strongest Bragg peak is over half a perfect crystal's. Glassy ones have 0.15 to 0.4 of it, and some lie between.", "The hybrid's gaps of these glasses can miss those of real films by about 2 eV either way. Silica's is 9.9 eV against a measured 8.9 (Afanas'ev and Stesmans, 2000)."], "against_photoemission": "This very pair wasn't compared. In the check's Si₀.₆Hf₀.₄O₂ on Si, the insulator's conduction edge over the channel's valence edge is 0.28 eV above one group's measured value, and the barrier for holes is 1.22 eV above one group's measured value. Nitrogen moves the valence edge, and this design may miss by another amount.", "percent_of_stacks_with_a_gap": 70.0, "channel_gap_ev": 0.915, "values": {"electron_barrier_ev": 2.358, "hole_barrier_ev": 3.893, "insulator_gap_ev": 7.166, "density_g_cm3": 4.622, "optical_permittivity": 2.876}, "standard_errors_of_sampling": {"electron_barrier_ev": 0.232, "hole_barrier_ev": 0.243, "insulator_gap_ev": 0.206, "density_g_cm3": 0.092, "optical_permittivity": 0.042}, "standard_deviation_between_stacks_ev": 0.634, "with_the_glass_edges_from": {"r2scan": {"electron_barrier_ev": 1.362, "hole_barrier_ev": 2.248}, "hse06": {"electron_barrier_ev": 1.716, "hole_barrier_ev": 2.914}, "dielectric_dependent_pbe0_at_rest": {"electron_barrier_ev": 2.411, "hole_barrier_ev": 3.878}}, "partly_crystallised_but_counted_with_the_rest": {"stacks": "0 of 10", "cells_of_the_glass": "0 of 6"}, "definitions": "The barrier for holes is the channel's valence edge less the insulator's, and that for electrons is the insulator's conduction edge less the channel's. By our own rule, the glass's valence edge passes over one filled level for every 20 anions, which in oxides usually puts it 0.2 to 0.7 eV under the highest, and with nitrogen can put it further. Its conduction edge passes over up to as many empty levels that are spread over fewer than ten atoms.", "run_times": ["r²SCAN and HSE06 on the channel's crystal in our DFT code (8 atoms): 120 s on 16 vCPUs (Intel Xeon).", "melt, quench and vibrations of the glass with PET-MAD, 6 runs (110 atoms): 2,284 to 2,902 s each on 4 vCPUs (AMD EPYC).", "r²SCAN relaxation of the glass in our DFT code, 6 runs (110 atoms): 137 to 365 s each on 16 vCPUs (AMD EPYC, Intel Xeon).", "levels of the glass in our DFT code, once with HSE06 and twice with dielectric-dependent PBE0, 6 runs (110 atoms): 372 to 637 s each on 16 vCPUs (AMD EPYC, Intel Xeon).", "melt and quench of the insulator on the channel with PET-MAD, 10 runs (228 atoms): 1,138 to 1,678 s each on 16 vCPUs (AMD EPYC).", "r²SCAN relaxation of the stack in our DFT code, 10 runs (228 atoms): 170 to 402 s each on 16 vCPUs (AMD EPYC, Intel Xeon)."]}